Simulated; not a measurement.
{"formula": "RbCaPuBr6", "space_group": "P-31c", "property": "electric field gradients and quadrupole couplings", "method": {"name": "r²SCAN+U (U = 1 eV on Pu)", "program": "dft", "known_error": "In our tests on 74 crystals, none a known magnet or with a U, 83 quadrupole couplings lay typically 10% from the measured ones, but small ones can be far off, and in four salts with nearly degenerate d orbitals Fe's Mössbauer splittings were mostly 1.6 to 3 times too large."}, "notes": ["The gradients are for atoms at rest. Vzz is the tensor's principal value of largest size. A coupling is the size of eQVzz/h, for the isotope's tabulated quadrupole moment Q (Stone, IAEA, INDC(NDS)-0833, 2021).", "Spin–orbit coupling is left out, which can move the gradients at and beside Pu. In our tests it moved some heavy elements' by next to nothing, and Bi's in Bi₂Se₃ by over half.", "The remaining notes are on the crystal's structure and ground state.", "With spin–orbit coupling a gap in r²SCAN+U is usually too narrow, so it needn't be nearer the real one than the gap without.", "r²SCAN+U can choose the wrong magnetic order, or give one to a crystal that really has none."], "caution": "Some of these results are doubtful; see the notes after them.", "structure": {"cell": {"a": 7.54, "c": 14.703}, "sites": [["Rb", "2b", 0, 0, 0], ["Ca", "2c", "1/3", "2/3", 0.25], ["Pu", "2d", "2/3", "1/3", 0.25], ["Br", "12i", 0.0007, 0.3711, 0.6383]], "relaxed_in": "r²SCAN+U (U = 1 eV on Pu)", "starting_structure": "a calculated one from the Alexandria database"}, "values": {"sites": {"Rb": {"Vzz_1e21_V_per_m2": -0.51, "asymmetry": 0.5, "isotope": "87Rb", "quadrupole_coupling_size_MHz": 1.66, "highest_NQR_line_MHz": 0.861}, "Ca": {"Vzz_1e21_V_per_m2": -0.122, "asymmetry": 0.85, "isotope": "43Ca", "quadrupole_coupling_size_MHz": 0.12, "highest_NQR_line_MHz": 0.024}, "Pu": {"Vzz_1e21_V_per_m2": null}, "Br": {"Vzz_1e21_V_per_m2": -7.97, "asymmetry": 0.75, "isotope": "79Br", "quadrupole_coupling_size_MHz": 59.5, "highest_NQR_line_MHz": 32.4}}}, "ground_state": {"method": "r²SCAN+U", "program": "dft", "energy_above_hull_meV_per_atom": 7, "magnetic_order": "ferromagnetic", "kind_of_order_is_decided_in_this_method": false}, "notes_on_the_results": {"notes": ["In 10²¹ V/m², Vzz comes out as +6.5 (asymmetry 0.30) at Pu. That isn't given as a value, since the f shell may be partly filled, and this calculation can't be relied on for which of its orbitals are filled.", "By Löwdin's projections, Br's p orbital along the axis of Vzz holds 1.87 electrons, and the two across it 1.80 each on average. These counts move charge from anions to cations, so they compare only between sites with like neighbours, and to about 0.03 electron. In our tests an imbalance of under 0.2 electron followed the gradient poorly.", "The gradients are those of the magnetic state, whose order, uneven filling of the orbitals or slight distortion can give a site a gradient or an asymmetry that the structure's symmetry forbids. Where it makes a site's atoms differ, the largest is given. Vzz runs from −7.97 to −6.83 at Br. An NQR line leaves out the hyperfine field of that order, which would split it.", "Where the asymmetry is near 1, Vzz's sign and axis say little.", "The remaining notes are on the crystal's structure and ground state.", "The ground state's moments on plutonium are the spins alone, without the orbital moments that spin–orbit coupling brings. The real moments on plutonium, and their order, may be quite different, or they may vanish.", "The magnetic order is undecided, since the lowest states are too close to rank with confidence. The spins lie 7.5 Å or more apart and hardly couple, so they would be paramagnetic at all but the lowest temperatures.", "An order of the f orbitals strains the crystal by up to 0.2% and shifts atoms by up to 0.03 Å, which is averaged out in the structure that is given.", "The electrons with a U may settle in several states, and this is the lowest that a search found in this cell."]}, "run_times": {"this_property": ["r²SCAN+U single point with electric field gradients (18 atoms, 60 k-points, spin-polarised): 35 s on 16 vCPUs (AMD EPYC).", "r²SCAN+U single point (18 atoms, 60 k-points, spin-polarised): 2.2 min on 16 vCPUs (Intel Xeon).", "Together these used 44 vCPU-minutes."]}}